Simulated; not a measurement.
{"formula": "SrC2", "space_group": "C2/c", "property": "Seebeck coefficient against doping and temperature", "of": {"carriers": "electrons"}, "method": {"name": "Boltzmann equation at a constant relaxation time, on r²SCAN's bands with spin–orbit coupling", "program": "The DFT code and BoltzTraP2 26.3.1"}, "notes": ["BoltzTraP2 interpolated the bands from 388 k-points that symmetry leaves distinct, and misses further points near the edges by about 1 meV.", "Each mass is that of one parabolic band with as many electrons and the same conductivity or Seebeck coefficient.", "The values without an axis are for grains of all orientations side by side. In so low a symmetry the axes are the conductivity's principal ones, which are found anew at each doping and temperature.", "While one sign of carrier conducts, the coefficient depends on how the relaxation time changes with energy, and not on its length. The second set of values has scattering in proportion to the density of states, which in doped crystals missed measurements by more, nearly always falling short, and sometimes had the wrong sign.", "The highest power factor is sought among the dopings of 10¹⁷ to 10²¹ per cm³ that give the coefficient the carriers' own sign, and leave the Fermi level within 0.5 eV of the gap.", "Doping only moves the Fermi level in the static crystal's bands, which is crude at 10²¹ per cm³. Phonon drag and polarons are left out, and whether the crystal can be so doped or so heated isn't calculated.", "The remaining notes are on the crystal's structure and ground state.", "The gap in r²SCAN is typically 20 to 30% too narrow, by our tests."], "caution": "Some of these results are doubtful; see the notes after them.", "values": {"net_doping_per_cm3": [1e+18, 1e+19, 1e+20, 1e+21], "seebeck_coefficient_microvolt_per_K": {"300 K": [-428, -236, -81, null], "600 K": [-518, -322, -142, null], "900 K": [-572, -374, -187, null]}, "seebeck_coefficient_with_scattering_by_density_of_states_microvolt_per_K": {"300 K": [-380, -192, -56, null], "600 K": [-471, -276, -106, null], "900 K": [-523, -327, -144, null]}, "seebeck_coefficient_by_axis_microvolt_per_K": {"best conducting": {"300 K": [-429, -236, -81, null], "600 K": [-519, -322, -143, null], "900 K": [-572, -375, -187, null]}, "second": {"300 K": [-428, -236, -81, null], "600 K": [-518, -322, -142, null], "900 K": [-571, -374, -187, null]}, "third": {"300 K": [-428, -235, -81, null], "600 K": [-518, -321, -141, null], "900 K": [-570, -373, -185, null]}}, "conductivity_over_relaxation_time_1e18_per_ohm_m_s": {"300 K": [0.055, 0.55, 5.4, null], "600 K": [0.054, 0.54, 5.4, null], "900 K": [0.054, 0.54, 5.3, null]}, "conductivity_over_relaxation_time_by_axis_1e18_per_ohm_m_s": {"best conducting": {"300 K": [0.075, 0.75, 7.4, null], "600 K": [0.074, 0.74, 7.3, null], "900 K": [0.073, 0.73, 7.2, null]}, "second": {"300 K": [0.073, 0.73, 7.1, null], "600 K": [0.072, 0.72, 7.1, null], "900 K": [0.07, 0.7, 7.0, null]}, "third": {"300 K": [0.018, 0.18, 1.8, null], "600 K": [0.018, 0.18, 1.7, null], "900 K": [0.017, 0.17, 1.7, null]}}, "fermi_level_above_the_conduction_band_bottom_eV": {"300 K": [-0.06, 0.0, 0.12, null], "600 K": [-0.18, -0.06, 0.11, null], "900 K": [-0.32, -0.14, 0.08, null]}, "conductivity_mass_in_electron_masses": {"300 K": [0.51, 0.51, 0.52, null], "600 K": [0.52, 0.52, 0.52, null], "900 K": [0.53, 0.53, 0.53, null]}, "seebeck_mass_in_electron_masses": {"300 K": [0.6, 0.6, 0.61, null], "600 K": [0.61, 0.61, 0.61, null], "900 K": [0.61, 0.61, 0.61, null]}, "highest_power_factor_over_relaxation_time_1e10_W_per_m_K2_s": {"300 K": 3.9, "600 K": 11, "900 K": 20}, "doping_at_that_power_factor_per_cm3": {"300 K": 4e+19, "600 K": 1e+20, "900 K": 2e+20}, "seebeck_coefficient_at_that_power_factor_microvolt_per_K": {"300 K": -131, "600 K": -132, "900 K": -131}, "gap_of_these_bands_eV": 2.53}, "structure": {"cell": {"a": 7.04, "b": 4.457, "c": 7.718, "beta": 107.35}, "sites": [["Sr", "4e", 0, 0.1796, 0.25], ["C", "8f", 0.2221, 0.3543, 0.9439]], "relaxed_in": "r²SCAN", "starting_structure": "a calculated one from the Materials Project"}, "ground_state": {"method": "r²SCAN", "program": "dft", "energy_above_hull_meV_per_atom": 7, "magnetic_order": "none"}, "notes_on_the_results": {"notes": ["The bands have a gap of 2.53 eV, against a gap of 2.53 eV without spin–orbit coupling.", "Within 0.3 eV of their bottom, the conduction bands have minima at the zone-boundary point k = (1, 0, 0) (one valley). Here k is in the reciprocal axes of the conventional cell. Valleys with a barrier of under 15 meV between them count as one.", "A null Seebeck coefficient at one doping is where the Fermi level would lie over 0.5 eV beyond the gap, which wasn't calculated."], "on_the_method": {"known_error": "In our only tests with gaps over 1 eV in r²SCAN, on three oxides and TiCoSb, whose gaps reach 2.2 eV, it fell short of all 14 measured coefficients, typically by a third."}}, "run_times": {"this_property": ["r²SCAN+SOC single point with band energies, 3 runs (6 atoms, 72 k-points): from 9 s (bands at 95 k-points) to 15 s (bands at 246 k-points) on 16 vCPUs (AMD EPYC), summing to 33 s.", "BoltzTraP2, band interpolation and Boltzmann transport (6 atoms, 6 bands, 388 irreducible k-points): 8 s on 4 vCPUs (AMD EPYC).", "BoltzTraP2, band interpolation and search for valleys (6 atoms, 6 bands, 388 irreducible k-points): 6 s on 4 vCPUs (AMD EPYC).", "Together these used 9.7 vCPU-minutes."]}}